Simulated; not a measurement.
{"material": "Os(0001) on MgO(001) (rock salt structure)", "family": "metal films on oxides and halides", "design": {"metal": "Os(0001)", "substrate": "MgO(001)"}, "interface": "Os(0001) on MgO(001) (rock salt structure)", "metal_structure": "hcp", "model": "A clean film on a clean face, at 0 K. It is strained to a common cell with at least six of its atoms to a layer, and never to a smaller one or a multiple of that, even where the two lattices match, so it usually meets the face at many different sites. The work of adhesion is the work to part them, or twice the metal's surface energy if that is less. The contact angle follows from it by the Young–Dupré equation.", "method": "r²SCAN+rVV10 with PAW, in the DFT code. The learned potential PET-MAD searched for the face's reconstruction and the film's placing, and DFT relaxed the lowest that it found, with the ceramic's lower half held and the film's outer layers rigid. There is no dipole correction. The metal's surface energy is for the film's own strain, by r²SCAN+rVV10, with its own PAW datasets and a smooth cutoff centred on 540 eV. The crystal was strained in the plane as the film is, and its planes' spacing was relaxed. A slab of eight such planes, with one cell in the plane and so no room to reconstruct, was relaxed, and counted from that crystal. With no strain that method gives 3.64 J/m², against 3.64 at 450 eV in the DFT code. Each material's crystal and the ceramic's surface energy were calculated once beforehand, and aren't among this design's timed runs. The crystals are from the DFT code, and a surface energy whose method isn't given above is from the DFT code.", "check_against_measurements": {"summary": "The work of adhesion was compared with published wetting, mostly read at second hand (Harding 1970, Ogino 1973, Li 1992, Gladkikh 2015, and others). Nearly all is of liquid drops, whose works were divided by 0.78, the median ratio of the liquids' measured tensions to the calculated surface energies. On 46 pairs, changes were 0.73 J/m² off, against 0.84 for predicting none, but changes of substrate alone were no better than predicting none, and Fe, Co and Ni on silica came out about 1 J/m² too low. So the least change is supported only for a change of metal. A single contact angle, fitted to all pairs, does better, at 0.60. Pairs that reacted in the laboratory were left out, though some are allowed here, such as Ti on MgO. The angle was not scored, and the height and the barrier are unchecked. Three pairs that were found later, on Y₂O₃ and BaTiO₃, were missed by 0.4 to 0.6 J/m², and leave those figures nearly as they are. Only 16 of the listed crystals were compared, so the rest are unchecked, as are films of Sb, Bi and compounds.", "properties": {"work of adhesion": {"bar": "missed, with an error in a change of 0.73 J/m² where at most 0.45 was allowed, and 73% of signs right where 80% were needed", "least_change_taken_as_resolved": "0.8 J/m²"}}, "failed": {"a work of adhesion's change between two substrates": "an error in a change of 0.68 J/m², against a bar of 0.45 and 0.60 for predicting no change"}}, "caution": "Some of these results are doubtful; see the notes after them.", "work_of_adhesion_J_per_m2": 0.73, "work_to_part_J_per_m2": 0.73, "work_to_part_before_sides_relax_J_per_m2": 0.78, "work_to_part_by_PET_MAD_J_per_m2": 0.53, "given_back_as_sides_relax_J_per_m2": {"film": 0.03, "ceramic": 0.02}, "contact_angle_degrees": 142, "metal_surface_energy_J_per_m2": 3.34, "ceramic_surface_energy_mean_of_both_faces_J_per_m2": 1.26, "first_layer_above_highest_ceramic_atom_angstrom": 2.94, "first_layer_to_nearest_ceramic_atom": {"Os–O": {"least_angstrom": 2.96, "mean_angstrom": 3.19, "film_atoms": 15, "film_atoms_near_the_least": 11, "near_means_within_angstrom": 0.35}, "Os–Mg": {"least_angstrom": 3.03, "mean_angstrom": 3.21, "film_atoms": 15, "film_atoms_near_the_least": 15, "near_means_within_angstrom": 0.35}}, "in_the_top_angstrom_of_a_cell_of_the_bare_face": "1 O and 1 Mg", "area_angstrom2": 88.0, "film_principal_strains": [-0.0282, -0.0649], "angle_as_laid_between_film_shortest_in_plane_bond_and_face_shortest_repeat_degrees": 4.4, "k_mesh": [3, 3, 1], "electron_barrier_with_HSE06_edges_eV": 4.43, "ceramic_HSE06_gap_on_its_mesh_eV": 6.61, "barrier_range_over_the_middle_atoms_eV": 0.12, "barrier_definition": "The bulk's HSE06 conduction edge, lined up on the electrostatic potential at the slab's middle atoms, less the slab's r²SCAN+rVV10 Fermi level. The range is the span of those atoms' line-ups. That span is between single sites of a thin, relaxed slab, and isn't the mean's error. In 173 test designs the innermost atoms alone moved the mean by at most about 0.25 eV.", "structure_relaxed_by_PET_MAD": {"cell_angstrom": [[2.966, 8.899, 0.0], [-8.899, 2.966, 0.0], [0.0, 0.0, 27.013]], "elements": ["O", "O", "O", "O", "O", "O", "O", "O", "O", "O", "Mg", "Mg", "Mg", "Mg", "Mg", "Mg", "Mg", "Mg", "Mg", "Mg", "O", "O", "O", "O", "O", "O", "O", "O", "O", "O", "Mg", "Mg", "Mg", "Mg", "Mg", "Mg", "Mg", "Mg", "Mg", "Mg", "O", "O", "O", "O", "O", "O", "O", "O", "O", "O", "Mg", "Mg", "Mg", "Mg", "Mg", "Mg", "Mg", "Mg", "Mg", "Mg", "O", "O", "O", "O", "O", "O", "O", "O", "O", "O", "Mg", "Mg", "Mg", "Mg", "Mg", "Mg", "Mg", "Mg", "Mg", "Mg", "Os", "Os", "Os", "Os", "Os", "Os", "Os", "Os", "Os", "Os", "Os", "Os", "Os", "Os", "Os", "Os", "Os", "Os", "Os", "Os", "Os", "Os", "Os", "Os", "Os", "Os", "Os", "Os", "Os", "Os", "Os", "Os", "Os", "Os", "Os", "Os", "Os", "Os", "Os", "Os", "Os", "Os", "Os", "Os", "Os", "Os", "Os", "Os", "Os", "Os", "Os", "Os", "Os", "Os", "Os", "Os", "Os", "Os", "Os", "Os"], "positions_angstrom": [[-4.45, 4.45, 5.5], [-4.45, 7.416, 5.5], [-4.45, 10.383, 5.5], [-1.483, 4.45, 5.5], [-1.483, 7.416, 5.5], [-4.45, 1.483, 5.5], [-7.416, 4.45, 5.5], [1.483, 4.45, 5.5], [1.483, 7.416, 5.5], [-1.483, 1.483, 5.5], [-5.933, 2.966, 5.54], [-5.933, 5.933, 5.54], [-5.933, 8.899, 5.54], [-2.966, 2.966, 5.54], [-2.966, 5.933, 5.54], [-2.966, 8.899, 5.54], [2.966, 8.899, 5.54], [0.0, 2.966, 5.54], [0.0, 5.933, 5.54], [0.0, 8.899, 5.54], [-5.933, 2.966, 7.622], [-5.933, 5.933, 7.622], [-5.933, 8.899, 7.622], [-2.966, 2.966, 7.622], [-2.966, 5.933, 7.622], [-2.966, 8.899, 7.622], [0.0, 0.0, 7.622], [0.0, 2.966, 7.622], [0.0, 5.933, 7.622], [0.0, 8.899, 7.622], [-4.45, 4.45, 7.622], [-4.45, 7.416, 7.622], [-4.45, 10.383, 7.622], [-1.483, 4.45, 7.622], [-1.483, 7.416, 7.622], [-4.45, 1.483, 7.622], [-7.416, 4.45, 7.622], [1.483, 4.45, 7.622], [1.483, 7.416, 7.622], [-1.483, 1.483, 7.622], [-4.449, 4.451, 9.716], [-4.447, 7.416, 9.718], [-4.448, 10.383, 9.721], [-1.482, 4.45, 9.716], [-1.48, 7.415, 9.719], [-4.45, 1.485, 9.721], [-7.417, 4.451, 9.718], [1.486, 4.45, 9.716], [1.487, 7.415, 9.721], [-1.485, 1.486, 9.719], [-5.932, 2.971, 9.736], [-5.932, 5.933, 9.733], [-5.932, 8.896, 9.736], [-2.968, 2.971, 9.735], [-2.965, 5.931, 9.733], [-2.966, 8.898, 9.736], [0.001, 0.002, 9.735], [-0.0, 2.969, 9.734], [0.003, 5.93, 9.735], [0.001, 8.9, 9.735], [-5.934, 2.976, 11.817], [-5.931, 5.934, 11.806], [-5.924, 8.892, 11.819], [-2.974, 2.977, 11.817], [-2.955, 5.929, 11.807], [-2.964, 8.896, 11.814], [0.002, 0.006, 11.811], [-0.006, 2.973, 11.81], [0.014, 5.926, 11.815], [0.001, 8.901, 11.807], [-4.45, 4.454, 11.872], [-4.448, 7.414, 11.871], [-4.448, 10.382, 11.854], [-1.481, 4.452, 11.875], [-1.486, 7.414, 11.861], [-4.442, 1.487, 11.864], [-7.413, 4.453, 11.873], [1.487, 4.448, 11.869], [1.48, 7.414, 11.866], [-1.475, 1.487, 11.859], [-0.646, 7.859, 14.962], [-1.84, 10.226, 14.992], [-4.409, 10.428, 15.0], [-6.977, 10.628, 14.985], [-0.448, 12.392, 14.921], [-3.022, 12.587, 14.932], [-5.593, 12.786, 14.949], [0.732, 10.024, 14.968], [0.932, 14.582, 14.928], [-1.638, 14.78, 14.933], [-4.206, 14.973, 14.933], [2.125, 12.2, 14.928], [-0.25, 16.956, 14.942], [-2.82, 17.151, 14.927], [-5.394, 17.35, 14.92], [0.686, 8.521, 17.132], [-0.498, 10.899, 17.116], [-3.07, 11.098, 17.129], [-5.642, 11.293, 17.135], [0.888, 13.067, 17.074], [-1.682, 13.263, 17.079], [-4.253, 13.463, 17.088], [-6.826, 13.664, 17.1], [2.265, 15.243, 17.088], [-0.306, 15.444, 17.083], [-2.875, 15.643, 17.08], [-5.443, 15.84, 17.076], [-1.884, 8.714, 17.125], [-4.457, 8.909, 17.113], [-4.064, 18.008, 17.099], [-0.64, 7.857, 19.358], [-1.826, 10.23, 19.358], [-4.397, 10.428, 19.358], [-6.968, 10.626, 19.358], [-0.442, 12.406, 19.358], [-3.013, 12.604, 19.358], [-5.584, 12.801, 19.358], [0.745, 10.033, 19.358], [0.943, 14.581, 19.358], [-1.628, 14.779, 19.358], [-4.199, 14.977, 19.358], [2.129, 12.208, 19.358], [-0.244, 16.954, 19.358], [-2.815, 17.152, 19.358], [-5.386, 17.35, 19.358], [0.679, 8.516, 21.513], [-0.508, 10.89, 21.513], [-3.079, 11.088, 21.513], [-5.65, 11.285, 21.513], [0.877, 13.065, 21.513], [-1.694, 13.263, 21.513], [-4.265, 13.461, 21.513], [-6.836, 13.658, 21.513], [2.261, 15.24, 21.513], [-0.31, 15.438, 21.513], [-2.881, 15.636, 21.513], [-5.452, 15.834, 21.513], [-1.892, 8.714, 21.513], [-4.463, 8.912, 21.513], [-4.067, 18.009, 21.513]]}, "structure_relaxed_by_DFT": {"cell_angstrom": [[2.966, 8.899, 0.0], [-8.899, 2.966, 0.0], [0.0, 0.0, 27.013]], "elements": ["O", "O", "O", "O", "O", "O", "O", "O", "O", "O", "Mg", "Mg", "Mg", "Mg", "Mg", "Mg", "Mg", "Mg", "Mg", "Mg", "O", "O", "O", "O", "O", "O", "O", "O", "O", "O", "Mg", "Mg", "Mg", "Mg", "Mg", "Mg", "Mg", "Mg", "Mg", "Mg", "O", "O", "O", "O", "O", "O", "O", "O", "O", "O", "Mg", "Mg", "Mg", "Mg", "Mg", "Mg", "Mg", "Mg", "Mg", "Mg", "O", "O", "O", "O", "O", "O", "O", "O", "O", "O", "Mg", "Mg", "Mg", "Mg", "Mg", "Mg", "Mg", "Mg", "Mg", "Mg", "Os", "Os", "Os", "Os", "Os", "Os", "Os", "Os", "Os", "Os", "Os", "Os", "Os", "Os", "Os", "Os", "Os", "Os", "Os", "Os", "Os", "Os", "Os", "Os", "Os", "Os", "Os", "Os", "Os", "Os", "Os", "Os", "Os", "Os", "Os", "Os", "Os", "Os", "Os", "Os", "Os", "Os", "Os", "Os", "Os", "Os", "Os", "Os", "Os", "Os", "Os", "Os", "Os", "Os", "Os", "Os", "Os", "Os", "Os", "Os"], "positions_angstrom": [[-4.45, 4.45, 5.5], [-4.45, 7.416, 5.5], [-4.45, 10.383, 5.5], [-1.483, 4.45, 5.5], [-1.483, 7.416, 5.5], [-4.45, 1.483, 5.5], [-7.416, 4.45, 5.5], [1.483, 4.45, 5.5], [1.483, 7.416, 5.5], [-1.483, 1.483, 5.5], [-5.933, 2.966, 5.54], [-5.933, 5.933, 5.54], [-5.933, 8.899, 5.54], [-2.966, 2.966, 5.54], [-2.966, 5.933, 5.54], [-2.966, 8.899, 5.54], [2.966, 8.899, 5.54], [0.0, 2.966, 5.54], [0.0, 5.933, 5.54], [0.0, 8.899, 5.54], [-5.933, 2.966, 7.622], [-5.933, 5.933, 7.622], [-5.933, 8.899, 7.622], [-2.966, 2.966, 7.622], [-2.966, 5.933, 7.622], [-2.966, 8.899, 7.622], [0.0, 0.0, 7.622], [0.0, 2.966, 7.622], [0.0, 5.933, 7.622], [0.0, 8.899, 7.622], [-4.45, 4.45, 7.622], [-4.45, 7.416, 7.622], [-4.45, 10.383, 7.622], [-1.483, 4.45, 7.622], [-1.483, 7.416, 7.622], [-4.45, 1.483, 7.622], [-7.416, 4.45, 7.622], [1.483, 4.45, 7.622], [1.483, 7.416, 7.622], [-1.483, 1.483, 7.622], [-4.45, 4.45, 9.72], [-4.447, 7.415, 9.722], [-4.449, 10.381, 9.733], [-1.482, 4.45, 9.721], [-1.476, 7.411, 9.724], [-4.455, 1.487, 9.73], [-7.42, 4.452, 9.72], [1.484, 4.45, 9.722], [1.489, 7.41, 9.73], [-1.49, 1.488, 9.724], [-5.935, 2.971, 9.719], [-5.933, 5.933, 9.712], [-5.93, 8.894, 9.719], [-2.971, 2.97, 9.717], [-2.962, 5.931, 9.714], [-2.965, 8.896, 9.72], [-0.001, 0.002, 9.72], [-0.004, 2.968, 9.714], [0.005, 5.929, 9.717], [-0.0, 8.899, 9.719], [-5.937, 2.986, 11.84], [-5.934, 5.933, 11.803], [-5.924, 8.877, 11.854], [-2.984, 2.984, 11.843], [-2.948, 5.926, 11.816], [-2.969, 8.884, 11.827], [0.002, 0.011, 11.817], [-0.018, 2.974, 11.819], [0.022, 5.916, 11.846], [-0.002, 8.897, 11.809], [-4.454, 4.456, 11.823], [-4.446, 7.408, 11.825], [-4.45, 10.382, 11.833], [-1.484, 4.449, 11.824], [-1.487, 7.412, 11.828], [-4.443, 1.484, 11.831], [-7.417, 4.455, 11.824], [1.488, 4.442, 11.824], [1.476, 7.415, 11.832], [-1.477, 1.485, 11.828], [-0.64, 7.871, 14.815], [-1.837, 10.232, 14.856], [-4.404, 10.434, 14.865], [-6.971, 10.636, 14.848], [-0.438, 12.391, 14.748], [-3.017, 12.587, 14.756], [-5.594, 12.79, 14.79], [0.732, 10.028, 14.828], [0.93, 14.591, 14.77], [-1.636, 14.782, 14.786], [-4.198, 14.973, 14.786], [2.136, 12.198, 14.768], [-0.244, 16.971, 14.776], [-2.819, 17.171, 14.743], [-5.397, 17.366, 14.746], [0.688, 8.519, 16.987], [-0.502, 10.899, 16.973], [-3.072, 11.094, 16.989], [-5.641, 11.289, 16.993], [0.886, 13.071, 16.919], [-1.685, 13.27, 16.923], [-4.258, 13.469, 16.935], [-6.831, 13.668, 16.953], [2.26, 15.246, 16.932], [-0.309, 15.445, 16.927], [-2.876, 15.643, 16.925], [-5.444, 15.84, 16.922], [-1.886, 8.717, 16.975], [-4.461, 8.915, 16.96], [-4.068, 18.013, 16.944], [-0.643, 7.858, 19.166], [-1.83, 10.232, 19.166], [-4.401, 10.429, 19.166], [-6.972, 10.627, 19.166], [-0.446, 12.407, 19.166], [-3.017, 12.605, 19.166], [-5.588, 12.802, 19.166], [0.741, 10.034, 19.166], [0.939, 14.582, 19.166], [-1.632, 14.78, 19.166], [-4.203, 14.978, 19.166], [2.125, 12.209, 19.166], [-0.248, 16.956, 19.166], [-2.819, 17.153, 19.166], [-5.39, 17.351, 19.166], [0.675, 8.518, 21.322], [-0.511, 10.891, 21.322], [-3.082, 11.088, 21.322], [-5.653, 11.286, 21.322], [0.873, 13.066, 21.322], [-1.698, 13.264, 21.322], [-4.269, 13.462, 21.322], [-6.84, 13.659, 21.322], [2.257, 15.242, 21.322], [-0.314, 15.439, 21.322], [-2.885, 15.637, 21.322], [-5.456, 15.835, 21.322], [-1.896, 8.715, 21.322], [-4.467, 8.913, 21.322], [-4.071, 18.01, 21.322]]}, "notes_on_the_results": {"warnings": ["To fit the cell, the film's area is reduced by over 5%. The metal's surface energy is that strained film's. The comparison with measurements used unstrained ones, so it doesn't test this one.", "The work to part, the contact angle and any cap on the work of adhesion are the strained film's too. A thick film or a drop would shed the strain, and its values would need a less strained cell."]}, "run_times": ["search of a film's placings with PET-MAD (140 atoms): 97 s on 16 vCPUs (AMD EPYC).", "r²SCAN+rVV10 relaxation of a slab, 5 runs (60 to 140 atoms): 67 to 490 s each on 16 vCPUs (AMD EPYC).", "r²SCAN+rVV10 relaxation of a joined cell (140 atoms): 355 s on 16 vCPUs (AMD EPYC).", "r²SCAN+rVV10 relaxation of a bare slab, 2 runs (80 atoms): 104 to 111 s each on 16 vCPUs (AMD EPYC, Intel Xeon).", "r²SCAN+rVV10 relaxation of a bare film in the DFT code, 2 runs (60 atoms): 133 to 370 s each on 16 vCPUs (AMD EPYC, Intel Xeon).", "r²SCAN+rVV10 single point of a crystal (2 atoms): 12 s on 16 vCPUs (Intel Xeon).", "HSE06 single point of a crystal (2 atoms): 19 s on 16 vCPUs (Intel Xeon).", "r²SCAN+rVV10 single point of a joined cell (140 atoms): 86 s on 16 vCPUs (AMD EPYC).", "r²SCAN+rVV10 relaxation of a metal's crystal and slab, 2 runs (2 to 8 atoms): 18 to 35 s each on 16 vCPUs (AMD EPYC)."]}